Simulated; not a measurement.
{"formula": "Ba3MgZn3", "space_group": "Cmcm", "property": "relaxed structure and formation energy", "method": {"name": "r²SCAN", "program": "dft", "known_error": "On alloys and other crystals with few anions or none in our tests, it missed measured formation enthalpies by 0.05 eV per atom and volumes by 1.5% on average. Its competing phases and elements may have used any of our builds. Put on one zero, their energies agreed within 0.13 meV per atom in nine of ten, but about one magnetic run in fifty ended in another state."}, "notes": ["The hull is built from a list of measured and predicted phases of these elements, in the same method. Most of those were relaxed by a learned potential and then loosely by DFT, which in a few left the potential's cell as it was.", "The states at the Fermi level are averaged over about 0.1 eV.", "A label such as Ba1 counts that element's sites, in the structure's order.", "The formation energy is relative to bcc Ba, hcp Mg and hcp Zn.", "Our list of phases has no other structure of this formula, so none was compared."], "caution": "Some of these results are doubtful; see the notes after them.", "structure": {"cell": {"a": 4.859, "b": 12.397, "c": 15.451}, "sites": [["Ba", "4c", 0, 0.008, 0.25], ["Ba", "8f", 0, 0.2703, 0.6053], ["Mg", "4a", 0, 0, 0], ["Zn", "4c", 0, 0.3172, 0.25], ["Zn", "8f", 0, 0.4426, 0.0792]], "relaxed_in": "r²SCAN", "before_relaxation": {"source": "a calculated one from the Alexandria database", "space_group": "Cmcm", "cell": {"a": 4.911, "b": 12.269, "c": 15.638}, "sites": [["Ba", "4c", 0, 0.0021, 0.25], ["Ba", "8f", 0, 0.2812, 0.6038], ["Mg", "4a", 0, 0, 0], ["Zn", "4c", 0, 0.3056, 0.25], ["Zn", "8f", 0, 0.4312, 0.0885]]}}, "values": {"formation_energy_eV_per_atom": -0.141, "energy_above_hull_meV_per_atom": 38, "cohesive_energy_eV_per_atom": 1.89, "band_gap_eV": 0.0, "states_at_fermi_level_per_eV_per_atom": 0.7, "unenhanced_sommerfeld_coefficient_mJ_per_K2_per_mol_of_atoms": 1.64, "density_g_per_cm3": 4.51, "volume_Å3_per_atom": 33.24, "magnetic_order": "ferromagnetic", "kind_of_order_is_decided_in_this_method": false, "net_moment_μB_per_formula_unit": 0.37, "dimensions_of_bonding": 3, "is_polar": false, "nearest_neighbours_Å": {"Mg–Zn": 2.81, "Zn–Zn": 2.83, "Ba–Zn": 3.39}, "neighbours": {"Ba1": "7 Zn (2 at 3.39, 4 at 3.68 and 1 at 3.83 Å), 2 Mg at 3.86 Å and 6 Ba (2 at 4.11 and 4 at 4.30 Å)", "Ba2": "6 Zn at 3.47 to 3.61 Å, 3 Mg (1 at 3.73 and 2 at 4.08 Å) and 5 Ba (2 at 4.09, 1 at 4.11 and 2 at 4.30 Å)", "Mg": "4 Zn at 2.81 Å and 8 Ba (2 at 3.73, 2 at 3.86 and 4 at 4.08 Å) [icosahedron]", "Zn1": "2 Zn at 3.06 Å (119° apart) and 7 Ba (2 at 3.39, 4 at 3.47 and 1 at 3.83 Å)", "Zn2": "2 Mg at 2.81 Å, 2 Zn at 2.83 and 3.06 Å and 6 Ba at 3.56 to 3.68 Å"}, "lowest_mixture_of_other_formulas": [{"formula": "Ba2Zn3", "space_group": "Immm", "share_of_atoms": 0.625, "formation_energy_eV_per_atom": -0.215, "structure_is_from": "Alexandria"}, {"formula": "BaMg2", "space_group": "P6_3/mmc", "share_of_atoms": 0.214, "formation_energy_eV_per_atom": -0.097, "structure_is_from": "the Materials Project"}, {"formula": "Ba2Zn", "space_group": "I4/mmm", "share_of_atoms": 0.161, "formation_energy_eV_per_atom": -0.149, "structure_is_from": "the Materials Project"}], "energy_above_that_mixture_meV_per_atom": 38}, "notes_on_the_results": {"notes": ["DFT reaches this structure both by itself and after a learned potential has taken the relaxation's first steps. No distortion of lower symmetry was looked for, except any that an order of spins or orbitals brings, so the crystal may be unstable against one.", "The magnetic order is undecided, since a rougher run with opposed spins, which are slight within the atomic spheres, ended near or below parallel spins and wasn't followed up. DFT often gives a metal weak moments that the real one lacks, so this one's may not be real."]}, "run_times": {"relaxation_and_ground_state": ["The learned potential PET-MAD, first guess at the structure, which DFT may not use (14 atoms): 18 s on 4 vCPUs (AMD EPYC).", "r²SCAN single point, 3 runs (14 atoms): from 29 s (80 k-points, light settings) to 45 s (24 k-points, spin-polarised) on 4 vCPUs, summing to 1.8 min.", "r²SCAN single point, 10 runs: from 12 s (14 atoms, 192 k-points) to 73 s (28 atoms, 40 k-points, spin-polarised, light settings) on 16 vCPUs, summing to 4.5 min.", "r²SCAN relaxation, 4 runs (14 atoms): from 16 s (96 k-points, 4 steps) to 2.8 min (96 k-points, spin-polarised, 12 steps) on 16 vCPUs (AMD EPYC), summing to 4.0 min.", "r²SCAN single point with band energies (14 atoms, 192 k-points, bands at 112 k-points, spin-polarised): 62 s on 16 vCPUs (AMD EPYC).", "Together these used 2.7 vCPU-hours."]}}